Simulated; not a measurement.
{"title": "NH₃(g) → NH₂* + H*, at the two atoms of one dimer (bare Si and bare Si) on Si(001)-2×1", "sort": "dissociative adsorption", "process": "epitaxy on Si from the vapour, or its doping, pretreatment or contamination", "equation": "NH₃(g) → NH₂* + H*", "surface": "Si(001)-2×1: rows of dimers, eight to a cell. It is clean. The site is the two atoms of one dimer (Si and Si), which are bare. In the equation, * marks a group on the surface.", "molecules": ["ammonia"], "series": [{"series": "dissociative adsorption, as the reaction changes (crystal: Si; face: (001)-2×1; cover of the other sites: none; at the two atoms of one dimer (bare Si and bare Si))", "what_changes": "the reaction", "here": "NH₃(g) → NH₂* + H*"}, {"series": "dissociative adsorption, as the crystal changes (reaction: NH₃(g) → NH₂* + H*; face: (001)-2×1; cover of the other sites: none; site: the two atoms of one dimer)", "what_changes": "the crystal", "here": "Si, at the two atoms of one dimer (bare Si and bare Si)"}, {"series": "dissociative adsorption, as the face changes (reaction: NH₃(g) → NH₂* + H*; crystal: Si; cover of the other sites: none)", "what_changes": "the face", "here": "(001)-2×1, at the two atoms of one dimer (bare Si and bare Si)"}, {"series": "dissociative adsorption, as the cover of the other sites changes (reaction: NH₃(g) → NH₂* + H*; crystal: Si; face: (001)-2×1; at the two atoms of one dimer (bare Si and bare Si))", "what_changes": "the cover of the other sites", "here": "none"}, {"series": "dissociative adsorption, as the site changes (reaction: NH₃(g) → NH₂* + H*; crystal: Si; face: (001)-2×1; cover of the other sites: none)", "what_changes": "the site", "here": "at the two atoms of one dimer (bare Si and bare Si)"}, {"series": "dissociative adsorption, as the site's atoms change (reaction: NH₃(g) → NH₂* + H*; crystal: Si; face: (001)-2×1; cover of the other sites: none; site: the two atoms of one dimer)", "what_changes": "the site's atoms", "here": "at the two atoms of one dimer (bare Si and bare Si)"}], "method": {"slab": "The slab has 7 atomic layers, and was built at the bulk's r²SCAN+rVV10 lattice constants. Its lowest two layers are held, as is the underside's ending of H. The top's reconstruction and cover were chosen, and weren't tested against others. For this record DFT relaxed all but the 64 held atoms of the slab's 144 (Si₁₁₂H₃₂), in a periodic cell of 15.37 by 15.37 Å at 90° (2.36 nm²) that is 25 Å high.", "dft": "Plane-wave PAW DFT in our DFT code, with a cutoff of 510 eV (around which the plane waves fade out), the single k-point (0.25, 0.25), Gaussian smearing of 0.02 eV and a dipole correction. Each gas is one molecule in a box, at the same cutoff. Structures were converged on r²SCAN+rVV10's own forces, to 0.03 eV/Å unless a doubt says otherwise, by our optimiser, in which a learned potential only chooses the next point. Each energy is then a single point with a search for lower electronic states, magnetic ones included. The values in HSE06-D3(BJ), rev-vdW-DF2 and RPBE are such single points on r²SCAN+rVV10's structures, and not those methods' own minima or saddles. RPBE has no dispersion term, so can put a state that dispersion binds, as it does a large adsorbed molecule, far too high.", "search": "Paths were searched with the potential PET-MAD (PET-MAD-S 1.6, learned from r²SCAN without spin), with D3(BJ) added. From 2 choices of reacting atoms it relaxed 215 poses with the bonds half made, tried to climb from 25 of them to saddles, and drove the bonds from 20 other starts, and found 39 paths, repeats included. Some of those tries were on this slab with its other bare atoms of group IV capped by H, since the potential can let them catch the fragments. A saddle from there was only a first guess on the bare slab. 3 of the lowest paths were then tried in DFT. The record gives one that runs downhill from the gas if there is one, and otherwise the lowest, preferring those without side reactions. Each saddle has a negative curvature in DFT, and was followed down on both sides. A lower path, or another reaction altogether, may exist. Any barrier between the gas and the path's start wasn't searched for in DFT.", "zero_point_terms": "They are harmonic, from the vibrations of 10 atoms at and around the reacting bonds, with all the others held. Each is for r²SCAN+rVV10's own states, and needn't suit a method whose value is between others. ", "warnings": "The optimiser's points go through the program's interface for dynamics, which can warn of a trajectory's energy whenever the search jumps to an unrelated structure. A real change of electronic state at a given structure shows against its single point, and is then listed as a doubt."}, "known_errors": ["This sort of step missed our check against measurements. Against 3 measured activation energies of hydrides' and HCl's sticking on Si(001) and Ge(001), with zero-point terms added and the lowest of our mechanisms for each, r²SCAN+rVV10 was off by 0.33 eV on average (98% of their mean size), and too low in each. On the same structures the error was 0.26 eV (77%) in HSE06-D3(BJ), 0.21 eV (62%) in rev-vdW-DF2, 0.19 eV (57%) in RPBE. An apparent activation energy of sticking is only a rough measure of the saddle's energy from the gas.", "In 94 random steps of this kind, a second search with two to four times the tries found a path more than 0.1 eV lower, or one with no barrier, in 6, where barriers averaged 1.0 eV. Six slower ones hadn't ended, and neither search can find a mechanism that wasn't among its routes.", "On our structures, mostly of non-metals, VASP's single points repeated 133 of r²SCAN+rVV10's barriers to 0.008 eV on average (1% of their mean size), and 159 reaction energies to 0.012 eV (1%). A finer k-mesh moved such values by under 0.01 eV on average (under 1%), and by 0.17 eV at most.", "Energies are electronic ones, extrapolated to no smearing, with no zero-point, thermal or entropy terms and no spin–orbit coupling. They hold for this slab and coverage, and the slab's size wasn't varied for this case."], "reacting_bonds": {"site_and_mechanism": "NH₂ goes to a surface Si atom and H to the other", "bonds_to_form": ["N145–Si12", "H146–Si11"], "bonds_to_break": ["N145–H146"]}, "outcome": "One saddle was found on the path.", "values": [{"quantity": "barrier", "definition": "The energy of the saddle less that of the adsorbed complex. The path itself starts 0.05 eV above the latter, and no barrier between those two was calculated.", "eV": {"r²SCAN+rVV10": 1.0, "HSE06-D3(BJ)": 1.12, "rev-vdW-DF2": 0.96, "RPBE": 0.98}, "agreement": "The slab's 3 methods with dispersion span 0.16 eV, or 16% of r²SCAN+rVV10's value.", "zero_point_term_to_add_eV": {"r²SCAN+rVV10": -0.2}}, {"quantity": "saddle's energy from the gas", "definition": "The energy of the saddle less that of the reactants apart. It's negative where the saddle lies below the gas's level.", "eV": {"r²SCAN+rVV10": -0.66, "HSE06-D3(BJ)": -0.53, "rev-vdW-DF2": -0.52, "RPBE": -0.11}, "agreement": "The slab's 3 methods with dispersion agree on the sign, and span 0.14 eV, or 21% of r²SCAN+rVV10's value. RPBE, without dispersion, has the same sign as r²SCAN+rVV10.", "zero_point_term_to_add_eV": {"r²SCAN+rVV10": -0.06}}, {"quantity": "reverse barrier", "definition": "The energy of the saddle less that of the path's end.", "eV": {"r²SCAN+rVV10": 1.71, "HSE06-D3(BJ)": 1.72, "rev-vdW-DF2": 1.58, "RPBE": 1.6}, "agreement": "The slab's 3 methods with dispersion span 0.14 eV, or 8% of r²SCAN+rVV10's value.", "zero_point_term_to_add_eV": {"r²SCAN+rVV10": -0.05}}, {"quantity": "adsorption energy", "definition": "The energy of the adsorbed complex less that of the reactants apart. It's negative where the gas binds, before it reacts. Only places near the reacting sites were searched.", "eV": {"r²SCAN+rVV10": -1.66, "HSE06-D3(BJ)": -1.65, "rev-vdW-DF2": -1.48, "RPBE": -1.09}, "agreement": "The slab's 3 methods with dispersion agree on the sign, and span 0.18 eV, or 11% of r²SCAN+rVV10's value. RPBE, without dispersion, has the same sign as r²SCAN+rVV10.", "zero_point_term_to_add_eV": {"r²SCAN+rVV10": 0.14}}, {"quantity": "reaction energy", "definition": "The energy of the path's end less that of the reactants apart. It's negative where the step releases energy. The product is the minimum in which this path ends, and may not be the lowest.", "eV": {"r²SCAN+rVV10": -2.37, "HSE06-D3(BJ)": -2.25, "rev-vdW-DF2": -2.1, "RPBE": -1.71}, "agreement": "The slab's 3 methods with dispersion agree on the sign, and span 0.27 eV, or 11% of r²SCAN+rVV10's value. RPBE, without dispersion, has the same sign as r²SCAN+rVV10.", "zero_point_term_to_add_eV": {"r²SCAN+rVV10": 0.0}}], "rate_constants": {"about": "log₁₀ of rates in s⁻¹ over one saddle at one site, by harmonic transition-state theory. Each takes its method's energies, and r²SCAN+rVV10's quantum vibrations of the atoms that the zero-point terms cover, with those under 50 cm⁻¹ raised to that. The spread is that of the methods with dispersion. It isn't the whole error, since tunnelling, other paths, anharmonic motion and the other atoms' entropy are left out. None is given where a barrier is too low for the theory, or from a molecule that the method binds by under 3kT. They haven't been checked against measurements, and aren't rates of growth or etching.", "tables": [{"of": "From the gas over the saddle. It's for a free site and an ideal gas at 1 Torr, and holds while adsorbed molecules mostly desorb again. None is given where they would mostly fill the site.", "rates": [{"celsius": 1000, "log10_per_second": {"r²SCAN+rVV10": null, "HSE06-D3(BJ)": 4.7, "rev-vdW-DF2": 4.6, "RPBE": 3.0}}]}, {"of": "From the adsorbed complex over the saddle. The molecule can desorb instead, so this doesn't rank gases by how readily they react. ", "rates": [{"celsius": 400, "log10_per_second": {"r²SCAN+rVV10": 6.5, "HSE06-D3(BJ)": 5.5, "rev-vdW-DF2": 6.8, "RPBE": 6.6}, "spread_in_decades": 1.3}, {"celsius": 600, "log10_per_second": {"r²SCAN+rVV10": 7.9, "HSE06-D3(BJ)": 7.2, "rev-vdW-DF2": 8.2, "RPBE": 8.0}, "spread_in_decades": 1.0}, {"celsius": 800, "log10_per_second": {"r²SCAN+rVV10": 8.8, "HSE06-D3(BJ)": 8.3, "rev-vdW-DF2": 9.0, "RPBE": 8.9}, "spread_in_decades": 0.7}, {"celsius": 1000, "log10_per_second": {"r²SCAN+rVV10": 9.5, "HSE06-D3(BJ)": 9.0, "rev-vdW-DF2": 9.6, "RPBE": 9.6}, "spread_in_decades": 0.6}]}, {"of": "Backwards from the path's end over the saddle.", "rates": [{"celsius": 400, "log10_per_second": {"r²SCAN+rVV10": 0.2, "HSE06-D3(BJ)": 0.2, "rev-vdW-DF2": 1.2, "RPBE": 1.1}, "spread_in_decades": 1.0}, {"celsius": 600, "log10_per_second": {"r²SCAN+rVV10": 3.1, "HSE06-D3(BJ)": 3.0, "rev-vdW-DF2": 3.8, "RPBE": 3.7}, "spread_in_decades": 0.8}, {"celsius": 800, "log10_per_second": {"r²SCAN+rVV10": 4.9, "HSE06-D3(BJ)": 4.9, "rev-vdW-DF2": 5.5, "RPBE": 5.4}, "spread_in_decades": 0.6}, {"celsius": 1000, "log10_per_second": {"r²SCAN+rVV10": 6.1, "HSE06-D3(BJ)": 6.1, "rev-vdW-DF2": 6.6, "RPBE": 6.6}, "spread_in_decades": 0.5}]}]}, "notes": ["HSE06-D3(BJ)'s values are less sure, since the program warned of the surface before the step, the saddle, the path's end and the adsorbed complex (dispersion reference change)."], "states": {"about": "All of these are r²SCAN+rVV10's, unless a key names another method. An atom's number is its place in the cell, and a bonded neighbour is any atom within about 1.3 times the sum of the covalent radii, which at a saddle can be a mere contact. Energies count from the surface before the step, with any arriving gas far away. An imaginary wavenumber is from DFT's curvature along a direction that the optimiser's model gave, so its size is a lower limit. Stiff vibrations are the harmonic ones above 1300 cm⁻¹, of the atoms around the reacting bonds alone. Bader's charges are left out where their basins were doubtful, and on a slab with covalent bonds between like atoms, where their signs can mislead. Löwdin's are on another scale, and are too positive by the electrons that their orbitals miss, as their mean shows. A slab's gap and edges are those of the whole thin slab at its k-points, surface states and underside included, so they aren't the material's own. Those points omit Γ, so they can overstate even the slab's gap, and serve only to compare states. Where a molecule has no bound empty level, its LUMO is a state of its box. The dipole is the whole cell's, and is positive where its positive end is on top.", "in_order": [{"state": "the surface before the step", "is": "a minimum", "bonded_neighbours_Å": {"Si11": "Si12 2.34, Si23 2.39, Si27 2.39", "Si12": "Si24 2.33, Si28 2.33, Si11 2.34"}, "loewdin_charges_e": {"Si11": -0.12, "Si12": 0.24, "mean of all atoms": 0.04}, "gap_eV": {"r²SCAN+rVV10": 0.58, "HSE06-D3(BJ)": 0.96}, "band_edges_from_the_vacuum_eV": {"r²SCAN+rVV10": {"highest_filled": -5.34, "lowest_empty": -4.76}, "HSE06-D3(BJ)": {"highest_filled": -5.51, "lowest_empty": -4.55}}, "dipole_e_Å": -0.33}, {"state": "the arriving gas", "is": "a molecule of NH₃", "lengths_Å": {"N145–H146": 1.01}, "stiff_vibrations_per_cm": [1670, 1671, 3473, 3592, 3595], "bonded_neighbours_Å": {"N145": "H146 1.01, H147 1.01, H148 1.01", "H146": "N145 1.01"}, "loewdin_charges_e": {"N145": -0.82, "H146": 0.33, "mean of all atoms": 0.04}, "homo_lumo_gap_eV": {"r²SCAN+rVV10": 6.23, "HSE06-D3(BJ)": 6.76}}, {"state": "the adsorbed complex", "is": "a minimum off the path, the lowest that was found with the gas whole, which may lie at another site", "energy_eV": -1.66, "lengths_Å": {"N145–H146": 1.02, "N145–Si7": 1.95, "H146–Si7": 2.5}, "stiff_vibrations_per_cm": [1320, 1621, 1636, 3376, 3475, 3493], "bonded_neighbours_Å": {"Si7": "N145 1.95, Si23 2.35, Si19 2.35, Si8 2.41", "N145": "H148 1.02, H146 1.02, H147 1.02, Si7 1.95", "H146": "N145 1.02"}, "loewdin_charges_e": {"Si7": 0.34, "N145": -0.62, "H146": 0.37, "mean of all atoms": 0.04}, "gap_eV": {"r²SCAN+rVV10": 0.6, "HSE06-D3(BJ)": 0.98}, "dipole_e_Å": 0.23, "other_bonds_since_the_reactants": "Si7–N145 formed"}, {"state": "the path's start", "is": "a minimum", "energy_eV": -1.6, "lengths_Å": {"N145–Si12": 1.97, "H146–Si11": 3.14, "N145–H146": 1.02}}, {"state": "the saddle", "is": "a saddle", "energy_eV": -0.66, "lengths_Å": {"N145–Si12": 1.84, "H146–Si11": 1.79, "N145–H146": 1.44}, "angles_deg": {"H146–N145–Si12": 84, "N145–H146–Si11": 128}, "imaginary_wavenumber_per_cm": 1383, "stiff_vibrations_per_cm": [1539, 3456, 3555], "bonded_neighbours_Å": {"Si11": "H146 1.79, Si23 2.36, Si27 2.36, Si12 2.39", "Si12": "N145 1.84, Si28 2.34, Si24 2.34, Si11 2.39", "N145": "H148 1.02, H147 1.02, Si12 1.84", "H146": "Si11 1.79"}, "loewdin_charges_e": {"Si11": -0.13, "Si12": 0.42, "N145": -0.73, "H146": 0.16, "mean of all atoms": 0.04}, "gap_eV": {"r²SCAN+rVV10": 0.64, "HSE06-D3(BJ)": 1.02}, "dipole_e_Å": 0.04}, {"state": "the path's end", "is": "a minimum", "energy_eV": -2.37, "lengths_Å": {"N145–Si12": 1.72, "H146–Si11": 1.49, "N145–H146": 3.8}, "stiff_vibrations_per_cm": [1563, 2157, 3542, 3637], "bonded_neighbours_Å": {"Si11": "H146 1.49, Si23 2.36, Si27 2.36, Si12 2.44", "Si12": "N145 1.72, Si24 2.36, Si28 2.36, Si11 2.44", "N145": "H148 1.01, H147 1.01, Si12 1.72", "H146": "Si11 1.49"}, "loewdin_charges_e": {"Si11": 0.12, "Si12": 0.54, "N145": -0.85, "H146": -0.04, "mean of all atoms": 0.04}, "gap_eV": {"r²SCAN+rVV10": 0.64, "HSE06-D3(BJ)": 1.02}, "dipole_e_Å": -0.06}]}, "structures": {"about": "Positions in Å of the reacting groups and the atoms that hold them, with the vacuum along +z. The slab is periodic in its plane, so two bonded atoms may be printed a cell apart. The minima and saddles are r²SCAN+rVV10's.", "the path's start": "Si11 8.33 7.69 15.29; Si12 10.69 7.69 14.79; Si23 7.80 5.89 13.81; Si24 11.40 5.69 13.76; Si27 7.80 9.49 13.81; Si28 11.40 9.68 13.76; N145 11.50 7.69 16.58; H146 10.76 7.69 17.28; H147 12.08 8.51 16.73; H148 12.08 6.86 16.73", "the saddle": "Si11 8.42 7.69 15.08; Si12 10.80 7.69 14.83; Si23 7.78 5.82 13.78; Si24 11.42 5.68 13.79; Si27 7.78 9.55 13.78; Si28 11.42 9.69 13.79; N145 10.87 7.69 16.67; H146 9.43 7.69 16.56; H147 11.24 8.52 17.12; H148 11.24 6.86 17.12", "the path's end": "Si11 8.50 7.69 15.00; Si12 10.94 7.69 14.99; Si23 7.79 5.81 13.76; Si24 11.42 5.72 13.79; Si27 7.79 9.56 13.76; Si28 11.42 9.66 13.79; N145 11.72 7.69 16.52; H146 7.92 7.69 16.38; H147 11.73 8.52 17.09; H148 11.73 6.86 17.09"}, "run_times": ["relaxations with the learned potential PET-MAD and D3(BJ) (144 atoms): 34 s on 8 vCPUs (AMD EPYC).", "r²SCAN+rVV10 relaxation in our DFT code, with the learned potential PET-MAD choosing the steps, 4 runs (144 to 148 atoms): 44 to 83 s each on 16 vCPUs (AMD EPYC).", "r²SCAN+rVV10 single point in our DFT code, with a search for lower electronic states, 7 runs (144 to 148 atoms): 110 to 372 s each on 16 vCPUs (AMD EPYC, Intel Xeon).", "search for the step's paths with the learned potential PET-MAD and D3(BJ), 2 runs (148 to 162 atoms): 2,943 to 4,298 s each on 16 vCPUs (AMD EPYC, Intel Xeon).", "r²SCAN+rVV10 relaxation of a molecule in our DFT code, with the learned potential PET-MAD choosing the steps (4 atoms): 12 s on 8 vCPUs (AMD EPYC).", "r²SCAN+rVV10 single point of a molecule in our DFT code, with a search for lower electronic states (4 atoms): 13 s on 8 vCPUs (AMD EPYC).", "r²SCAN+rVV10 search for saddles and their ends in our DFT code, with the learned potential PET-MAD choosing the steps (148 atoms): 769 s on 16 vCPUs (AMD EPYC).", "rev-vdW-DF2 single point of a molecule in our DFT code, with a search for lower electronic states (4 atoms): 10 s on 8 vCPUs (AMD EPYC).", "RPBE single point of a molecule in our DFT code, with a search for lower electronic states (4 atoms): 6 s on 8 vCPUs (AMD EPYC).", "HSE06-D3(BJ) single point of a molecule in our DFT code, with a search for lower electronic states (4 atoms): 11 s on 8 vCPUs (AMD EPYC).", "rev-vdW-DF2 single point in our DFT code, with a search for lower electronic states (144 atoms): 54 s on 16 vCPUs (AMD EPYC).", "RPBE single point in our DFT code, with a search for lower electronic states (144 atoms): 43 s on 16 vCPUs (AMD EPYC).", "HSE06-D3(BJ) single point in our DFT code, with a search for lower electronic states (144 atoms): 22 s on one H200.", "rev-vdW-DF2 single points on 3 structures in our DFT code, with a search for lower electronic states (148 atoms): 248 s on 16 vCPUs (AMD EPYC).", "RPBE single points on 3 structures in our DFT code, with a search for lower electronic states (148 atoms): 169 s on 16 vCPUs (AMD EPYC).", "HSE06-D3(BJ) single points on 3 structures in our DFT code, with a search for lower electronic states (148 atoms): 61 s on one H200.", "r²SCAN+rVV10 force constants by finite differences in our DFT code, 4 runs (144 to 148 atoms): 332 to 882 s each on 16 vCPUs (AMD EPYC).", "r²SCAN+rVV10 force constants by finite differences in our DFT code (4 atoms): 40 s on 8 vCPUs (AMD EPYC)."]}